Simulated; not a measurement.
{"formula": "Mg6NiSn", "space_group": "P4_2cm", "property": "electric field gradients and quadrupole couplings", "method": {"name": "r²SCAN", "program": "dft", "known_error": "In our tests on 74 crystals, 83 quadrupole couplings of various elements lay typically 10% from the measured ones, and within 25% four times in five, though small ones can be far off."}, "notes": ["The gradients are for atoms at rest. Vzz is the tensor's principal value of largest size. A coupling is the size of eQVzz/h, for the isotope's tabulated quadrupole moment Q (Stone, IAEA, INDC(NDS)-0833, 2021). A site's number counts its element's sites in the structure's order.", "Spin–orbit coupling is left out, which can move the gradients at and beside Sn. In our tests it moved some heavy elements' by next to nothing, and Bi's in Bi₂Se₃ by over half."], "caution": "Some of these results are doubtful; see the notes after them.", "structure": {"cell": {"a": 9.869, "c": 6.843}, "sites": [["Mg", "2a", 0, 0, 0], ["Mg", "2b", 0.5, 0.5, 0.0251], ["Mg", "4d", 0.2201, 0.2201, 0.1697], ["Mg", "8e", 0.0344, 0.3505, 0.4745], ["Mg", "8e", 0.2397, 0.4805, 0.7693], ["Ni", "4d", 0.3089, 0.3089, 0.4918], ["Sn", "4d", 0.172, 0.172, 0.7586]], "relaxed_in": "r²SCAN", "starting_structure": "a calculated one from the Materials Project"}, "values": {"sites": {"Mg1": {"Vzz_1e21_V_per_m2": 0.49, "asymmetry": 0.09, "Vzz_axis": "at right angles to c", "isotope": "25Mg", "quadrupole_coupling_size_MHz": 2.37, "highest_NQR_line_MHz": 0.709}, "Mg2": {"Vzz_1e21_V_per_m2": -3.14, "asymmetry": 0.08, "Vzz_axis": "at right angles to c (towards a neighbouring Ni)", "isotope": "25Mg", "quadrupole_coupling_size_MHz": 15.1, "highest_NQR_line_MHz": 4.53}, "Mg3": {"Vzz_1e21_V_per_m2": -2.41, "asymmetry": 0.77, "Vzz_axis": "towards a neighbouring Ni", "isotope": "25Mg", "quadrupole_coupling_size_MHz": 11.6, "highest_NQR_line_MHz": 3.18}, "Mg4": {"Vzz_1e21_V_per_m2": -1.11, "asymmetry": 0.32, "Vzz_axis": "towards a neighbouring Ni", "isotope": "25Mg", "quadrupole_coupling_size_MHz": 5.35, "highest_NQR_line_MHz": 1.57}, "Mg5": {"Vzz_1e21_V_per_m2": -2.36, "asymmetry": 0.29, "Vzz_axis": "towards a neighbouring Ni", "isotope": "25Mg", "quadrupole_coupling_size_MHz": 11.4, "highest_NQR_line_MHz": 3.36}, "Ni": {"Vzz_1e21_V_per_m2": null}, "Sn": {"Vzz_1e21_V_per_m2": -6.48, "asymmetry": 0.86}}}, "ground_state": {"method": "r²SCAN", "program": "dft", "energy_above_hull_meV_per_atom": 23, "magnetic_order": "none"}, "notes_on_the_results": {"notes": ["In 10²¹ V/m², Vzz comes out as +0.88 (asymmetry 0.15) at Ni. That isn't given as a value, since it changes much with the k-points.", "At Sn, a coarser mesh of k-points may change the gradient by up to a quarter, or by 0.04 × 10²¹ V/m² where it is small.", "Where the asymmetry is near 1, Vzz's sign and axis say little."]}, "run_times": {"this_property": ["r²SCAN single point with electric field gradients, 2 runs (32 atoms): 41 s (72 k-points) and 88 s (144 k-points) on 16 vCPUs (Intel Xeon)."]}}